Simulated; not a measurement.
{"formula": "Nb2Ir2InSb", "space_group": "I-42d", "property": "Raman spectrum", "method": {"name": "harmonic modes at Γ, from force constants, Born charges and Raman tensors by perturbation theory in r²SCAN, with Placzek's formula for a powder's areas at 532 nm and 300 K, off resonance", "program": "The DFT code, with our own scripts for the modes, their symmetries and their areas", "known_error": "In our tests on 40 insulators, half of 110 measured Raman lines were met within 1.4%, and nine in ten within 7%."}, "notes": ["Strongest means of largest area. Widths aren't calculated, and a narrow line may stand taller.", "Only a few kinds of bond are examined in naming a mode's motion, so it may also stretch others.", "Polar modes are given at their transverse frequencies, with only the Raman area that is scattered within about 15 cm⁻¹ of those. Their longitudinal and oblique waves scatter at other frequencies, and are left out of the lines, the total and the shares.", "Stability away from Γ wasn't calculated.", "The values leave out spin–orbit coupling.", "The remaining notes are on the crystal's structure and ground state.", "In an intermetallic compound, boride, carbide or silicide of a transition metal, the gap in r²SCAN can be too wide as well as too narrow."], "caution": "Some of these results are doubtful; see the notes after them.", "structure": {"cell": {"a": 6.198, "c": 12.418}, "sites": [["Nb", "8c", 0, 0, 0.2465], ["Ir", "8d", 0.2589, 0.25, 0.125], ["In", "4a", 0, 0, 0], ["Sb", "4b", 0, 0, 0.5]], "relaxed_in": "r²SCAN", "starting_structure": "a calculated one from the Open Quantum Materials Database"}, "values": {"lines_allowed_by_symmetry": 20, "strongest_line_cm-1": null, "strongest_line_percent_of_area": null, "strongest_line_efficiency_1e-9_per_cm_per_sr": null, "total_efficiency_1e-9_per_cm_per_sr": null, "lines": [{"frequency_cm-1": 91, "symmetry": "E", "area_percent_of_strongest": null, "kinetic_energy_and_motion": "Ir 59%, Sb 29%"}, {"frequency_cm-1": 95, "symmetry": "E", "area_percent_of_strongest": null, "kinetic_energy_and_motion": "Ir 54%, In 38%"}, {"frequency_cm-1": 122, "symmetry": "B1", "area_percent_of_strongest": null, "kinetic_energy_and_motion": "In 55%, Ir 34%"}, {"frequency_cm-1": 123, "symmetry": "B2", "area_percent_of_strongest": null, "kinetic_energy_and_motion": "Ir 54%, In 23%, Sb 21%"}, {"frequency_cm-1": 129, "symmetry": "E", "area_percent_of_strongest": null, "kinetic_energy_and_motion": "Sb 36%, In 33%, Nb 30%"}, {"frequency_cm-1": 130, "symmetry": "B1", "area_percent_of_strongest": null, "kinetic_energy_and_motion": "Sb 52%, Nb 22%, Ir 21%"}, {"frequency_cm-1": 144, "symmetry": "A1", "area_percent_of_strongest": null, "kinetic_energy_and_motion": "Ir 100%"}, {"frequency_cm-1": 155, "symmetry": "E", "area_percent_of_strongest": null, "kinetic_energy_and_motion": "Nb 40%, Ir 35%, In 23%"}, {"frequency_cm-1": 165, "symmetry": "E", "area_percent_of_strongest": null, "kinetic_energy_and_motion": "Nb 38%, Ir 34%, Sb 21%; stretches Ir–Sb"}, {"frequency_cm-1": 186, "symmetry": "E", "area_percent_of_strongest": null, "kinetic_energy_and_motion": "Nb 40%, In 31%, Sb 26%"}, {"frequency_cm-1": 186, "symmetry": "B2", "area_percent_of_strongest": null, "kinetic_energy_and_motion": "In 53%, Nb 22%"}, {"frequency_cm-1": 192, "symmetry": "B2", "area_percent_of_strongest": null, "kinetic_energy_and_motion": "Nb 49%, Ir 43%"}, {"frequency_cm-1": 192, "symmetry": "E", "area_percent_of_strongest": null, "kinetic_energy_and_motion": "Ir 48%, Nb 39%"}, {"frequency_cm-1": 197, "symmetry": "B1", "area_percent_of_strongest": null, "kinetic_energy_and_motion": "Ir 44%, In 28%, Sb 27%; stretches Ir–Sb"}, {"frequency_cm-1": 200, "symmetry": "B2", "area_percent_of_strongest": null, "kinetic_energy_and_motion": "Sb 48%, Ir 43%; stretches Ir–Sb"}, {"frequency_cm-1": 201, "symmetry": "A1", "area_percent_of_strongest": null, "kinetic_energy_and_motion": "Nb 100%"}, {"frequency_cm-1": 222, "symmetry": "E", "area_percent_of_strongest": null, "kinetic_energy_and_motion": "Nb 61%, In 27%"}, {"frequency_cm-1": 231, "symmetry": "E", "area_percent_of_strongest": null, "kinetic_energy_and_motion": "Nb 53%, Sb 30%"}, {"frequency_cm-1": 240, "symmetry": "B1", "area_percent_of_strongest": null, "kinetic_energy_and_motion": "Nb 66%, Sb 21%"}, {"frequency_cm-1": 244, "symmetry": "E", "area_percent_of_strongest": null, "kinetic_energy_and_motion": "Nb 66%, Sb 26%"}], "optical_modes_by_where_symmetry_allows_them": {"Raman": "2A1 + 4B1", "Raman and infrared": "4B2 + 10E", "neither Raman nor infrared": "3A2"}, "mean_electronic_permittivity": 20.38}, "ground_state": {"method": "r²SCAN", "program": "dft", "energy_above_hull_meV_per_atom": 0, "magnetic_order": "none"}, "notes_on_the_results": {"notes": ["In r²SCAN the least direct gap is only 0.54 eV, under our limit of 0.7 eV, below which a response of third order depends strongly on the gap, and may not be converged. So the lines' areas are unsettled, and nothing that rests on them counts as a value.", "By the unsettled areas, the line of largest area, at 186 cm⁻¹ and of symmetry E, has an efficiency of 6353 × 10⁻⁹ per cm and steradian, and 33% of the area of all the transverse lines. Together, they have 19473 × 10⁻⁹ per cm and steradian.", "A spectrum might not resolve the strongest and the line at 186.3 cm⁻¹. As one line, they would have an efficiency of 8774 × 10⁻⁹ per cm and steradian, but only vibrations that symmetry makes equal count as one line here.", "With a least direct gap of only 0.54 eV in r²SCAN, the Raman strengths are rough, and in our test a gap of 1.2 eV gave ZnO the wrong strongest line. They grow fast as a gap narrows, so any error in the gap shows in them, and a laser of 2.33 eV that is near the real gap, or above it, gives other strengths, by resonance."]}, "run_times": {"this_property": ["r²SCAN DFPT Γ-point phonons, permittivity and Born charges with their ground state (12 atoms, 144 k-points, further k-points of its own for the field's response): 1.7 min on 16 vCPUs (AMD EPYC).", "r²SCAN DFPT Raman tensors and χ⁽²⁾ with their ground state (12 atoms, 4×4×4 k-mesh, 7×7×7 k-mesh for the density and further k-points of its own for the field's response): 6.2 min on 16 vCPUs (AMD EPYC).", "Together these used 2.1 vCPU-hours."]}}